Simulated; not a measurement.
{"formula": "C18H10CrO5", "space_group": "P-1", "property": "band gap", "method": {"name": "HSE06, without phonons or spin–orbit coupling, but for the values that name the coupling", "program": "dft", "known_error": ""}, "notes": ["Coordinates of k are in the reciprocal axes of the conventional cell."], "values": {"band_gap_eV": 2.85, "gap_type": "indirect", "valence_top_at": "Γ", "conduction_bottom_at": "zone-boundary point k = (0.5, 0.5, 0.5)", "least_direct_gap_eV": 2.89, "least_direct_gap_at": "zone-boundary point k = (0.5, 0.5, 0.5)", "band_gap_with_spin_orbit_eV": 2.85}, "structure": {"cell": {"a": 7.203, "b": 9.273, "c": 11.575, "alpha": 78.86, "beta": 79.04, "gamma": 70.52}, "sites": [["Cr", "2i", 0.0539, 0.1484, 0.1454], ["H", "2i", 0.0525, 0.5712, 0.4069], ["H", "2i", 0.1065, 0.8091, 0.1531], ["H", "2i", 0.1724, 0.0601, 0.7073], ["H", "2i", 0.1806, 0.2011, 0.365], ["H", "2i", 0.2835, 0.4325, 0.245], ["H", "2i", 0.2638, 0.3885, 0.7051], ["H", "2i", 0.4002, 0.9366, 0.5982], ["H", "2i", 0.3787, 0.5448, 0.8123], ["H", "2i", 0.4201, 0.8778, 0.1117], ["H", "2i", 0.459, 0.0724, 0.2186], ["C", "2i", 0.0181, 0.9186, 0.6595], ["C", "2i", 0.0232, 0.3538, 0.1359], ["C", "2i", 0.0363, 0.03, 0.7217], ["C", "2i", 0.1236, 0.8932, 0.1996], ["C", "2i", 0.1659, 0.1557, 0.9907], ["C", "2i", 0.1644, 0.1162, 0.3184], ["C", "2i", 0.1855, 0.8366, 0.5787], ["C", "2i", 0.1879, 0.8021, 0.9041], ["C", "2i", 0.2041, 0.5746, 0.3826], ["C", "2i", 0.2707, 0.6626, 0.4403], ["C", "2i", 0.301, 0.932, 0.1766], ["C", "2i", 0.3234, 0.041, 0.238], ["C", "2i", 0.3329, 0.4995, 0.2926], ["C", "2i", 0.3692, 0.8546, 0.5559], ["C", "2i", 0.4108, 0.4015, 0.6809], ["C", "2i", 0.4624, 0.6752, 0.4108], ["C", "2i", 0.4752, 0.4878, 0.74], ["C", "2i", 0.4763, 0.2281, 0.5275], ["O", "2i", 0.0038, 0.4837, 0.1314], ["O", "2i", 0.1366, 0.7393, 0.5257], ["O", "2i", 0.2376, 0.1577, 0.892], ["O", "2i", 0.3061, 0.2163, 0.5481], ["O", "2i", 0.3428, 0.771, 0.9345]], "relaxed_in": "r²SCAN+rVV10", "starting_structure": "a measured one from the Crystallography Open Database"}, "ground_state": {"method": "r²SCAN+rVV10", "program": "dft", "energy_above_hull_meV_per_atom": 320, "band_gap_eV": 2.14, "magnetic_order": "none"}, "notes_on_the_results": {"notes": ["Spin–orbit coupling doesn't change the gap in r²SCAN on this structure, and so is taken not to change HSE06's.", "The remaining notes are on the crystal's structure and ground state.", "Its volume ends 5% smaller than in the measured structure from which it began. The calculation leaves out thermal and zero-point expansion."]}, "run_times": {"this_property": ["HSE06 single point with band energies (68 atoms, 12 k-points, bands at 7 k-points): 55 s on 32 vCPUs (Intel Xeon).", "r²SCAN single point, 2 runs (68 atoms): 14 s (12 k-points) and 45 s (60 k-points) on 16 vCPUs (Intel Xeon).", "r²SCAN single point with band energies, 3 runs (68 atoms, 12 k-points): from 23 s (bands at 30 k-points) to 47 s (bands at 95 k-points) on 16 vCPUs (Intel Xeon), summing to 1.8 min.", "r²SCAN+SOC single point with band energies (68 atoms, 12 k-points, with a search for the band edges over many further k-points): 58 s on 16 vCPUs (Intel Xeon).", "Together these used 90 vCPU-minutes.", "Of these, the runs added for a study of the band edges with spin–orbit coupling (methods run: r²SCAN, r²SCAN+SOC) used 61 vCPU-minutes.", "A calculation may also rest on runs that weren't added for it."]}}